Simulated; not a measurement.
{"formula": "CaY2O4", "space_group": "Fd-3m", "property": "relaxed structure and formation energy", "method": {"name": "r²SCAN", "program": "dft", "known_error": "On oxides and halides in our tests, it missed measured formation enthalpies by 0.07 eV per atom and volumes by 1% on average. Its competing phases and elements may have used one too. Put on one zero, their energies agreed within 0.13 meV per atom in nine of ten, but about one magnetic run in fifty ended in another state."}, "notes": ["A learned potential took the relaxation's first steps, and DFT finished it. No distortion of lower symmetry was looked for, except any that an order of spins or orbitals brings, so the crystal may be unstable against one.", "The hull is built from a list of measured and predicted phases of these elements, in the same method. Most of those were relaxed by a learned potential and then loosely by DFT, which in a few left the potential's cell as it was.", "In our tests the cohesive energies of 22 transition metals missed by 0.4 eV per atom on average, and a compound carries its elements' errors in proportion.", "The formation energy is relative to fcc Ca, hcp Y (ferromagnetic in r²SCAN, unlike the real metal; the moments lower that metal by about 40 meV per Y atom) and O₂ molecules.", "The relaxed crystal is itself among the listed phases, one from the Materials Project.", "The gap in r²SCAN is typically 20 to 30% too narrow, by our tests."], "caution": "Some of these results are doubtful; see the notes after them.", "values": {"formation_energy_eV_per_atom": -3.628, "energy_above_hull_meV_per_atom": 57, "cohesive_energy_eV_per_atom": 6.73, "band_gap_eV": 4.8, "gap_is_direct": false, "least_direct_gap_eV": 4.92, "density_g_per_cm3": 4.23, "volume_Å3_per_atom": 15.8, "magnetic_order": "none", "dimensions_of_bonding": 3, "is_polar": false, "nearest_neighbours_Å": {"Y–O": 2.28, "Ca–O": 2.29}, "neighbours": {"Ca": "4 O at 2.29 Å [CaO₄ tetrahedron]", "Y": "6 O at 2.28 Å [YO₆ octahedron, angles 84 to 96°]", "O": "3 Y at 2.28 Å and 1 Ca at 2.29 Å"}, "shortest_distances_of_other_pairs_Å": {"Y–Y": 3.39, "Ca–Y": 3.98}, "lowest_mixture_of_other_formulas": [{"formula": "Y2O3", "space_group": "Ia-3", "share_of_atoms": 0.714, "formation_energy_eV_per_atom": -3.871, "structure_is_from": "the Materials Project"}, {"formula": "CaO", "space_group": "Fm-3m", "share_of_atoms": 0.286, "formation_energy_eV_per_atom": -3.219, "structure_is_from": "the Materials Project"}], "energy_above_that_mixture_meV_per_atom": 57}, "structure": {"origin_choice": 2, "cell": {"a": 9.6}, "sites": [["Ca", "8a", 0.125, 0.125, 0.125], ["Y", "16d", 0.5, 0.5, 0.5], ["O", "32e", 0.263, 0.263, 0.263]], "relaxed_in": "r²SCAN", "before_relaxation": {"source": "a calculated one from the Materials Project", "space_group": "Fd-3m", "origin_choice": 2, "cell": {"a": 9.686}, "sites": [["Ca", "8a", 0.125, 0.125, 0.125], ["Y", "16d", 0.5, 0.5, 0.5], ["O", "32e", 0.2627, 0.2627, 0.2627]]}}, "notes_on_the_results": {"notes": ["Through its 4 O, Ca shares corners with 12 Y. Through its 6 O, Y shares edges with 6 Y, and corners with 6 Ca.", "Another structure of this formula, one from the Materials Project in space group Pnma, lies 3 meV per atom above the crystal, which counts as a tie, and its volume is about 13% smaller.", "No moments survive from a start with parallel spins.", "The band gap is indirect, from X to Γ. The least direct gap lies at Γ."]}, "run_times": {"relaxation_and_ground_state": ["r²SCAN single point, 2 runs (14 atoms): 6 s (6×6×6 k-mesh) and 12 s (4×4×4 k-mesh, spin-polarised) on 4 vCPUs (Intel Xeon).", "r²SCAN relaxation (14 atoms, 4×4×4 k-mesh, 5 steps): 6 s on 4 vCPUs (AMD EPYC 9R45).", "r²SCAN single point with band energies, 2 runs (14 atoms, 4×4×4 k-mesh): 3 s (bands at 5 k-points) and 7 s (bands at 20 k-points) on 4 vCPUs.", "Together these used 2.3 vCPU-minutes."]}}